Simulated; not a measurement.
{"material": "HfAl₃ on 4H-SiC(000-1)", "family": "contacts to silicon carbide", "design": {"semiconductor": "4H-SiC", "face": "(000-1)", "contact": "HfAl3"}, "name": "HfAl₃ on 4H-SiC(000-1)", "semiconductor": "4H-SiC", "semiconductor_face": "(000-1)", "contact": "HfAl3", "contact_structure": "D0₂₃", "contact_space_group": "I4/mmm", "spin": "none, so any magnetic order is left out", "terminating_element": null, "segregated_element": null, "method": "Periodic cells of alternating semiconductor and contact, each with two interfaces and its own orientation of the contact, which takes the strain. The learned potential PET-MAD chose each cell's endings and arrangement. Our DFT code then relaxed all but the semiconductor's middle in r²SCAN (PAW, 480 eV). A barrier joins r²SCAN's Fermi level to the bulk's HSE06 band edges through the electrostatic potential in that middle, with spin–orbit coupling in the valence edge. It is the named face's, and the interface energy is the mean of that face's and the opposite one's. The interface energy is against the bulk semiconductor and the strained contact, whose strain energy is the learned potential's, at the chemical potentials given, and against the pure element for any added atoms. A relaxation has settled once its forces are under 0.12 eV/Å and the next step promises under 0.03 eV, or once they are under 0.35 eV/Å and two steps have gained under 0.03 eV.", "check_against_measurements": {"summary": "This method failed its comparison with measurements on such contacts. Against 8 published barriers of cleanly laid or reacted contacts on bare 6H-SiC, it was 0.39 eV off (root mean square), and 0.18 eV too high on average. Seven more, on oxygen-covered 3C-SiC, were 0.71 eV too low. Over all 15, the difference between two contacts was 0.51 eV off, which is worse than the 0.41 eV of predicting none, and had the right sign in only 12 of 23 pairs that differ by 0.2 eV or more. Most compounds, and interface energies, are unchecked. The calculated gaps are 0.11 to 0.14 eV under the measured ones in Hara's thesis (Kyoto University). So these values are this method's, and aren't known to be a real contact's.", "properties": {}}, "notes": ["on this polar face the barrier is rough, as the potential's slope in the semiconductor's middle is followed in a straight line to the face", "every interface is clean and at 0 K; the search lets the outer 3 to 4 Å of each crystal mix, which for a reactive metal can take up most or all of the contact, as that may be only 11 Å thick", "the search is short and can miss the lowest arrangement, and the barriers have no image lowering or band bending", "the k-mesh is shifted to leave out the zone's centre, so states at a band's very edge aren't sampled; a negative barrier means that the Fermi level lies in the band, and its size is rough", "VASP supplied the band edges' small steps from the k-mesh to the true extrema, and the spin–orbit shift", "the search could add or remove outer atoms, so the element that meets the contact needn't be the one that usually ends this face"], "electron_barrier_eV": 2.21, "hole_barrier_eV": 0.93, "hse06_band_gap_eV": 3.14, "interface_energy_J_per_m2": 1.77, "values_are": "means over the cells", "cells_without_a_result": 0, "barrier_standard_error_eV": 0.19, "barrier_standard_error_is": "from the 0.27 eV by which such a contact's cells usually scatter", "chemical_potentials_against_the_elements_eV": {"Si": -0.36, "C": -0.36, "Hf": -0.88, "Al": -0.29}, "cells": [{"contact_face": "(001)", "contact_strains_percent": [-1.5, -5.2], "area_angstrom2": 73.7, "formula": "C81Al58Hf20Si81", "electron_barrier_eV": 2.37, "hole_barrier_eV": 0.77, "interface_energy_J_per_m2": 1.65, "rough_electron_barrier_at_the_opposite_face_eV": 0.91, "k_mesh": [6, 2, 1], "largest_force_eV_per_angstrom": 0.111, "relaxation_settled": true, "thickest_mixed_layer_angstrom": 0.0, "contact_atoms": 78, "contact_atoms_over_3.6_angstrom_from_the_semiconductors": 60, "structure_from_the_learned_potential": {"lattice_angstrom": [[4.614, 2.664, 0.0], [-9.227, 10.655, 0.0], [-1.101, 4.503, 40.258]], "species": ["Al", "Al", "Al", "Al", "Al", "Al", "Al", "Al", "Al", "Al", "Al", "Al", "Hf", "Al", "Al", "Hf", "Hf", "Hf", "Hf", "Si", "Si", "Si", "Si", "Si", "Si", "Si", "Si", "Si", "C", "C", "C", "C", "C", "C", "C", "C", "C", "Si", "Si", "Si", "Si", "Si", "Si", "Si", "Si", "Si", "C", "C", "C", "C", "C", "C", "C", "C", "C", "Si", "Si", "Si", "Si", "Si", "Si", "Si", "Si", "Si", "C", "C", "C", "C", "C", "C", "C", "C", "C", "Si", "Si", "Si", "Si", "Si", "Si", "Si", "Si", "Si", "C", "C", "C", "C", "C", "C", "C", "C", "C", "Si", "Si", "Si", "Si", "Si", "Si", "Si", "Si", "Si", "C", "C", "C", "C", "C", "C", "C", "C", "C", "Si", "Si", "Si", "Si", "Si", "Si", "Si", "Si", "Si", "C", "C", "C", "C", "C", "C", "C", "C", "C", "Si", "Si", "Si", "Si", "Si", "Si", "Si", "Si", "Si", "C", "C", "C", "C", "C", "C", "C", "C", "C", "Si", "Si", "Si", "Si", "Si", "Si", "Si", "Si", "Si", "C", "C", "C", "C", "C", "C", "C", "C", "C", "Si", "Si", "Si", "Si", "Si", "Si", "Si", "Si", "Si", "C", "C", "C", "C", "C", "C", "C", "C", "C", "Al", "Al", "Al", "Al", "Al", "Al", "Al", "Al", "Al", "Hf", "Hf", "Hf", "Hf", "Hf", "Al", "Al", "Al", "Al", "Al", "Al", "Al", "Al", "Al", "Al", "Al", "Al", "Al", "Al", "Al", "Al", "Al", "Al", "Al", "Al", "Hf", "Hf", "Hf", "Hf", "Hf", "Al", "Al", "Al", "Al", "Al", "Al", "Al", "Al", "Al", "Al", "Hf", "Hf", "Hf", "Hf", "Hf", "Al", "Al", "Al", "Al", "Al"], "cartesian_positions_angstrom": [[2.031, 2.715, -14.926], [-5.86, 11.057, -14.925], [-8.139, 9.725, -14.917], [-0.265, 1.409, -14.918], [-0.725, 7.544, -14.853], [-3.054, 6.25, -14.852], [-4.474, 8.648, -14.786], [-1.679, 3.832, -14.798], [0.642, 5.116, -14.787], [-2.136, 9.948, -14.789], [0.006, 3.465, -12.578], [-6.222, 8.939, -12.581], [-7.67, 11.555, -12.579], [-3.017, 8.735, -12.475], [1.445, 6.344, -12.481], [-4.661, 6.343, -12.482], [-1.449, 6.109, -12.484], [-4.486, 11.343, -12.479], [2.963, 3.759, -12.48], [-4.623, 13.315, -10.445], [1.502, 2.688, -10.39], [-6.15, 10.615, -10.389], [-4.619, 8.027, -10.365], [-1.539, 7.999, -10.357], [-3.07, 5.324, -10.356], [0.027, 5.307, -10.363], [-1.555, 2.722, -10.366], [-3.035, 10.613, -10.364], [-7.696, 11.541, -9.842], [3.068, 3.567, -9.833], [-4.606, 11.531, -9.831], [-4.61, 6.23, -9.794], [-1.525, 6.214, -9.793], [-0.008, 3.558, -9.719], [-6.151, 8.872, -9.719], [-3.068, 8.865, -9.712], [-3.085, 3.567, -9.712], [-7.693, 11.543, -7.907], [3.072, 3.561, -7.903], [-4.61, 11.54, -7.902], [-4.614, 6.225, -7.869], [-1.532, 6.216, -7.868], [-6.151, 8.881, -7.84], [-0.001, 3.555, -7.839], [-3.074, 8.878, -7.833], [-3.077, 3.558, -7.834], [-6.154, 12.432, -7.302], [-0.001, 1.768, -7.275], [-7.699, 9.775, -7.274], [-0.007, 7.114, -7.253], [-3.073, 7.096, -7.253], [1.545, 4.439, -7.251], [-4.613, 9.778, -7.251], [-6.146, 7.104, -7.242], [-1.537, 4.449, -7.242], [0.001, 1.771, -5.359], [-7.694, 9.772, -5.359], [-6.152, 12.431, -5.371], [-6.148, 7.106, -5.342], [-4.614, 9.775, -5.348], [-0.003, 7.107, -5.346], [-3.075, 7.101, -5.346], [1.544, 4.438, -5.348], [-1.536, 4.443, -5.342], [1.54, 0.89, -4.735], [-6.154, 8.884, -4.729], [-4.616, 11.549, -4.731], [-4.613, 6.216, -4.721], [-3.076, 8.88, -4.726], [-3.076, 3.553, -4.726], [-1.538, 6.217, -4.721], [3.079, 3.548, -4.732], [0.002, 3.549, -4.729], [1.538, 0.888, -2.832], [-6.152, 8.879, -2.832], [-4.614, 11.543, -2.832], [-4.614, 6.215, -2.832], [-3.076, 8.879, -2.832], [-3.076, 3.552, -2.832], [-1.538, 6.215, -2.832], [3.076, 3.552, -2.832], [0.0, 3.552, -2.832], [-6.152, 10.655, -2.209], [-4.614, 7.991, -2.209], [-3.076, 10.655, -2.209], [-3.076, 5.327, -2.209], [-1.538, 7.991, -2.209], [-1.538, 2.664, -2.209], [0.0, 5.327, -2.209], [0.0, 0.0, -2.209], [1.538, 2.664, -2.209], [-6.152, 10.655, -0.315], [-4.614, 7.991, -0.315], [-3.076, 10.655, -0.315], [-3.076, 5.327, -0.315], [-1.538, 7.991, -0.315], [-1.538, 2.664, -0.315], [0.0, 5.327, -0.315], [0.0, 0.0, -0.315], [1.538, 2.664, -0.315], [1.538, 0.888, 0.315], [-6.152, 8.879, 0.315], [-4.614, 11.543, 0.315], [-4.614, 6.215, 0.315], [-3.076, 8.879, 0.315], [-3.076, 3.552, 0.315], [-1.538, 6.215, 0.315], [3.076, 3.552, 0.315], [0.0, 3.552, 0.315], [1.538, 0.888, 2.203], [-6.152, 8.879, 2.203], [-4.614, 11.543, 2.203], [-4.614, 6.215, 2.203], [-3.076, 8.879, 2.203], [-3.076, 3.552, 2.203], [-1.538, 6.215, 2.203], [3.076, 3.552, 2.203], [0.0, 3.552, 2.203], [0.0, 1.776, 2.826], [-7.69, 9.767, 2.826], [-6.152, 12.431, 2.826], [-6.152, 7.103, 2.826], [-4.614, 9.767, 2.826], [0.0, 7.103, 2.826], [-3.076, 7.103, 2.826], [1.538, 4.44, 2.826], [-1.538, 4.44, 2.826], [-0.002, 1.776, 4.729], [-7.69, 9.768, 4.724], [-6.152, 12.432, 4.728], [-6.151, 7.104, 4.722], [-4.613, 9.767, 4.722], [0.001, 7.102, 4.727], [-3.074, 7.101, 4.723], [1.536, 4.438, 4.732], [-1.54, 4.436, 4.728], [1.537, 0.888, 5.353], [-6.152, 8.881, 5.347], [-4.614, 11.542, 5.35], [-4.613, 6.215, 5.348], [-3.075, 8.877, 5.346], [-3.076, 3.549, 5.362], [-1.537, 6.211, 5.352], [3.074, 3.552, 5.361], [-0.004, 3.549, 5.361], [-3.072, 8.873, 7.24], [-4.616, 6.216, 7.244], [-6.153, 8.882, 7.242], [-1.537, 6.209, 7.249], [1.535, 0.887, 7.251], [-4.61, 11.537, 7.247], [-0.007, 3.545, 7.264], [3.072, 3.549, 7.265], [-3.076, 3.548, 7.267], [-1.536, 7.983, 7.852], [-4.617, 7.996, 7.848], [-3.068, 10.646, 7.856], [-4.613, 13.31, 7.867], [-6.152, 10.659, 7.861], [1.532, 2.66, 7.872], [-3.08, 5.332, 7.868], [-0.001, 5.321, 7.876], [-1.542, 2.658, 7.902], [-1.533, 7.98, 9.76], [-4.621, 8.01, 9.755], [-3.052, 10.634, 9.764], [-9.211, 10.63, 9.777], [-6.149, 10.664, 9.772], [1.53, 2.656, 9.786], [-3.085, 5.352, 9.78], [-0.002, 5.324, 9.788], [-1.542, 2.658, 9.834], [-3.07, 8.852, 10.355], [-6.152, 8.898, 10.362], [-4.641, 6.239, 10.36], [1.533, 0.884, 10.377], [-1.533, 6.213, 10.378], [-4.584, 11.512, 10.368], [3.078, 3.516, 10.389], [-3.086, 3.578, 10.39], [0.002, 3.55, 10.409], [-3.328, 3.886, 12.332], [3.264, 3.203, 12.342], [-4.894, 6.557, 12.328], [-4.374, 11.15, 12.333], [-2.978, 8.549, 12.345], [-6.296, 9.172, 12.351], [1.418, 1.001, 12.391], [-1.448, 6.056, 12.39], [0.017, 3.541, 12.426], [-2.314, 10.19, 14.475], [-3.224, 6.432, 14.501], [-6.021, 11.289, 14.51], [-0.397, 1.702, 14.587], [0.4, 5.367, 14.589], [-4.625, 8.861, 14.514], [-1.883, 4.006, 14.559], [-8.31, 9.933, 14.532], [-0.933, 7.78, 14.531], [1.882, 3.061, 14.601], [-0.002, 3.534, 16.798], [3.723, 2.479, 16.757], [-2.76, 8.33, 16.718], [-3.728, 4.588, 16.751], [-6.481, 9.391, 16.722], [2.307, 4.871, 16.776], [1.411, 1.153, 16.768], [-5.072, 7.012, 16.718], [-1.419, 5.913, 16.76], [-4.171, 10.713, 16.722], [0.45, 5.398, 18.92], [-0.455, 1.667, 18.932], [-2.313, 10.194, 18.91], [-3.242, 6.467, 18.905], [-5.995, 11.256, 18.929], [1.855, 2.998, 19.033], [-8.299, 9.92, 19.009], [-0.937, 7.804, 19.004], [-1.857, 4.067, 19.032], [-4.62, 8.865, 18.988], [-1.4, 5.949, 21.074], [2.305, 4.853, 21.083], [-4.154, 10.723, 21.104], [-5.091, 7.011, 21.088], [1.388, 1.122, 21.1], [-3.713, 4.614, 21.076], [0.004, 3.523, 21.083], [-6.46, 9.392, 21.104], [-2.784, 8.34, 21.088], [3.699, 2.453, 21.102], [-0.938, 7.814, 23.175], [-1.85, 4.069, 23.093], [-8.316, 9.95, 23.21], [-4.601, 8.841, 23.208], [1.853, 2.985, 23.178], [0.456, 5.4, 23.225], [-0.47, 1.679, 23.259], [-2.314, 10.206, 23.262], [-3.231, 6.454, 23.246], [-5.99, 11.248, 23.27]]}, "structure_relaxed_in_r2scan": {"lattice_angstrom": [[4.614, 2.664, 0.0], [-9.227, 10.655, 0.0], [-1.097, 4.5, 40.261]], "species": ["Al", "Al", "Al", "Al", "Al", "Al", "Al", "Al", "Al", "Al", "Al", "Al", "Hf", "Al", "Al", "Hf", "Hf", "Hf", "Hf", "Si", "Si", "Si", "Si", "Si", "Si", "Si", "Si", "Si", "C", "C", "C", "C", "C", "C", "C", "C", "C", "Si", "Si", "Si", "Si", "Si", "Si", "Si", "Si", "Si", "C", "C", "C", "C", "C", "C", "C", "C", "C", "Si", "Si", "Si", "Si", "Si", "Si", "Si", "Si", "Si", "C", "C", "C", "C", "C", "C", "C", "C", "C", "Si", "Si", "Si", "Si", "Si", "Si", "Si", "Si", "Si", "C", "C", "C", "C", "C", "C", "C", "C", "C", "Si", "Si", "Si", "Si", "Si", "Si", "Si", "Si", "Si", "C", "C", "C", "C", "C", "C", "C", "C", "C", "Si", "Si", "Si", "Si", "Si", "Si", "Si", "Si", "Si", "C", "C", "C", "C", "C", "C", "C", "C", "C", "Si", "Si", "Si", "Si", "Si", "Si", "Si", "Si", "Si", "C", "C", "C", "C", "C", "C", "C", "C", "C", "Si", "Si", "Si", "Si", "Si", "Si", "Si", "Si", "Si", "C", "C", "C", "C", "C", "C", "C", "C", "C", "Si", "Si", "Si", "Si", "Si", "Si", "Si", "Si", "Si", "C", "C", "C", "C", "C", "C", "C", "C", "C", "Al", "Al", "Al", "Al", "Al", "Al", "Al", "Al", "Al", "Hf", "Hf", "Hf", "Hf", "Hf", "Al", "Al", "Al", "Al", "Al", "Al", "Al", "Al", "Al", "Al", "Al", "Al", "Al", "Al", "Al", "Al", "Al", "Al", "Al", "Al", "Hf", "Hf", "Hf", "Hf", "Hf", "Al", "Al", "Al", "Al", "Al", "Al", "Al", "Al", "Al", "Al", "Hf", "Hf", "Hf", "Hf", "Hf", "Al", "Al", "Al", "Al", "Al"], "cartesian_positions_angstrom": [[2.024, 2.716, -14.907], [-5.866, 11.053, -14.905], [-8.152, 9.718, -14.909], [-0.274, 1.4, -14.91], [-0.745, 7.547, -14.85], [-3.064, 6.235, -14.85], [-4.461, 8.637, -14.829], [-1.677, 3.843, -14.829], [0.634, 5.137, -14.834], [-2.125, 9.948, -14.828], [0.047, 3.431, -12.644], [-6.235, 8.982, -12.645], [-7.694, 11.541, -12.56], [-2.981, 8.68, -12.539], [1.411, 6.391, -12.541], [-4.677, 6.362, -12.494], [-1.445, 6.083, -12.497], [-4.492, 11.348, -12.466], [2.971, 3.756, -12.464], [-4.642, 13.303, -10.453], [1.499, 2.691, -10.402], [-6.15, 10.61, -10.402], [-4.613, 8.044, -10.4], [-1.55, 8.006, -10.374], [-3.071, 5.311, -10.373], [0.046, 5.304, -10.4], [-1.55, 2.736, -10.398], [-3.021, 10.611, -10.398], [-7.704, 11.536, -9.834], [3.062, 3.572, -9.813], [-4.604, 11.523, -9.812], [-4.609, 6.229, -9.794], [-1.525, 6.214, -9.794], [-0.005, 3.56, -9.703], [-6.148, 8.873, -9.704], [-3.068, 8.872, -9.696], [-3.079, 3.565, -9.695], [-7.696, 11.541, -7.906], [3.073, 3.562, -7.902], [-4.608, 11.537, -7.901], [-4.614, 6.22, -7.876], [-1.535, 6.214, -7.876], [-6.148, 8.88, -7.843], [0.002, 3.556, -7.843], [-3.071, 8.878, -7.835], [-3.076, 3.558, -7.835], [-6.154, 12.431, -7.293], [0.001, 1.769, -7.264], [-7.696, 9.773, -7.264], [-0.009, 7.111, -7.249], [-3.074, 7.094, -7.249], [1.546, 4.44, -7.24], [-4.61, 9.775, -7.24], [-6.143, 7.103, -7.235], [-1.534, 4.449, -7.234], [0.001, 1.772, -5.359], [-7.693, 9.771, -5.359], [-6.152, 12.431, -5.37], [-6.147, 7.103, -5.344], [-4.614, 9.774, -5.348], [-0.005, 7.107, -5.349], [-3.076, 7.099, -5.349], [1.543, 4.438, -5.348], [-1.536, 4.444, -5.343], [1.54, 0.89, -4.734], [-6.153, 8.882, -4.728], [-4.615, 11.548, -4.73], [-4.612, 6.216, -4.72], [-3.076, 8.879, -4.726], [-3.077, 3.553, -4.726], [-1.538, 6.218, -4.72], [3.079, 3.549, -4.73], [0.002, 3.55, -4.728], [1.538, 0.888, -2.832], [-6.152, 8.879, -2.832], [-4.614, 11.543, -2.832], [-4.614, 6.215, -2.832], [-3.076, 8.879, -2.832], [-3.076, 3.552, -2.832], [-1.538, 6.215, -2.832], [3.076, 3.552, -2.832], [0.0, 3.552, -2.832], [-6.152, 10.655, -2.209], [-4.614, 7.991, -2.209], [-3.076, 10.655, -2.209], [-3.076, 5.327, -2.209], [-1.538, 7.991, -2.209], [-1.538, 2.664, -2.209], [0.0, 5.327, -2.209], [0.0, 0.0, -2.209], [1.538, 2.664, -2.209], [-6.152, 10.655, -0.315], [-4.614, 7.991, -0.315], [-3.076, 10.655, -0.315], [-3.076, 5.327, -0.315], [-1.538, 7.991, -0.315], [-1.538, 2.664, -0.315], [0.0, 5.327, -0.315], [0.0, 0.0, -0.315], [1.538, 2.664, -0.315], [1.538, 0.888, 0.315], [-6.152, 8.879, 0.315], [-4.614, 11.543, 0.315], [-4.614, 6.215, 0.315], [-3.076, 8.879, 0.315], [-3.076, 3.552, 0.315], [-1.538, 6.215, 0.315], [3.076, 3.552, 0.315], [0.0, 3.552, 0.315], [1.538, 0.888, 2.203], [-6.152, 8.879, 2.203], [-4.614, 11.543, 2.203], [-4.614, 6.215, 2.203], [-3.076, 8.879, 2.203], [-3.076, 3.552, 2.203], [-1.538, 6.215, 2.203], [3.076, 3.552, 2.203], [0.0, 3.552, 2.203], [0.0, 1.776, 2.826], [-7.69, 9.767, 2.826], [-6.152, 12.431, 2.826], [-6.152, 7.103, 2.826], [-4.614, 9.767, 2.826], [0.0, 7.103, 2.826], [-3.076, 7.103, 2.826], [1.538, 4.44, 2.826], [-1.538, 4.44, 2.826], [-0.001, 1.776, 4.73], [-7.69, 9.768, 4.727], [-6.152, 12.431, 4.73], [-6.151, 7.104, 4.726], [-4.613, 9.767, 4.726], [0.001, 7.102, 4.73], [-3.074, 7.102, 4.727], [1.537, 4.439, 4.732], [-1.538, 4.438, 4.729], [1.537, 0.888, 5.351], [-6.152, 8.881, 5.347], [-4.612, 11.542, 5.35], [-4.613, 6.216, 5.348], [-3.075, 8.878, 5.346], [-3.075, 3.551, 5.357], [-1.537, 6.212, 5.35], [3.076, 3.552, 5.356], [-0.003, 3.55, 5.355], [-3.072, 8.875, 7.241], [-4.616, 6.218, 7.244], [-6.15, 8.882, 7.243], [-1.537, 6.214, 7.248], [1.537, 0.888, 7.248], [-4.61, 11.54, 7.247], [-0.002, 3.548, 7.256], [3.074, 3.55, 7.258], [-3.075, 3.552, 7.259], [-1.535, 7.987, 7.856], [-4.615, 7.996, 7.854], [-3.068, 10.648, 7.858], [-4.611, 13.312, 7.865], [-6.15, 10.66, 7.859], [1.534, 2.662, 7.866], [-3.08, 5.335, 7.867], [0.002, 5.325, 7.867], [-1.54, 2.661, 7.888], [-1.534, 7.982, 9.759], [-4.62, 8.007, 9.755], [-3.055, 10.64, 9.763], [-9.211, 10.636, 9.77], [-6.148, 10.666, 9.766], [1.531, 2.656, 9.77], [-3.081, 5.351, 9.774], [0.001, 5.325, 9.773], [-1.536, 2.664, 9.808], [-3.073, 8.853, 10.366], [-6.15, 8.903, 10.368], [-4.641, 6.236, 10.371], [1.533, 0.888, 10.377], [-1.527, 6.213, 10.375], [-4.583, 11.52, 10.375], [3.075, 3.523, 10.371], [-3.077, 3.578, 10.378], [0.007, 3.554, 10.396], [-3.328, 3.814, 12.312], [3.283, 3.311, 12.305], [-4.844, 6.59, 12.323], [-4.422, 11.139, 12.326], [-2.925, 8.576, 12.342], [-6.33, 9.146, 12.346], [1.473, 1.052, 12.367], [-1.486, 6.031, 12.365], [0.015, 3.548, 12.383], [-2.319, 10.194, 14.483], [-3.214, 6.44, 14.504], [-6.034, 11.271, 14.514], [-0.379, 1.714, 14.562], [0.372, 5.352, 14.561], [-4.623, 8.857, 14.468], [-1.907, 4.007, 14.575], [-8.324, 9.929, 14.498], [-0.925, 7.789, 14.497], [1.9, 3.06, 14.582], [-0.005, 3.532, 16.795], [3.716, 2.482, 16.761], [-2.761, 8.34, 16.734], [-3.73, 4.583, 16.753], [-6.484, 9.38, 16.739], [2.302, 4.864, 16.768], [1.408, 1.143, 16.775], [-5.064, 7.006, 16.727], [-1.422, 5.921, 16.767], [-4.179, 10.716, 16.732], [0.448, 5.398, 18.909], [-0.458, 1.666, 18.914], [-2.313, 10.194, 18.898], [-3.24, 6.466, 18.9], [-5.997, 11.256, 18.912], [1.846, 2.999, 19.023], [-8.303, 9.923, 19.021], [-0.935, 7.801, 19.016], [-1.855, 4.062, 19.017], [-4.62, 8.862, 19.006], [-1.394, 5.938, 21.075], [2.3, 4.856, 21.08], [-4.154, 10.723, 21.091], [-5.088, 7.002, 21.088], [1.382, 1.133, 21.096], [-3.707, 4.602, 21.073], [-0.0, 3.527, 21.078], [-6.46, 9.394, 21.091], [-2.777, 8.331, 21.085], [3.69, 2.462, 21.096], [-0.94, 7.807, 23.167], [-1.858, 4.065, 23.09], [-8.318, 9.943, 23.174], [-4.608, 8.843, 23.172], [1.845, 2.984, 23.174], [0.45, 5.393, 23.26], [-0.476, 1.681, 23.256], [-2.32, 10.209, 23.268], [-3.23, 6.45, 23.254], [-5.992, 11.241, 23.272]]}}, {"contact_face": "(101)", "contact_strains_percent": [4.6, 1.2], "area_angstrom2": 73.7, "formula": "C81Al38Hf12Si82", "electron_barrier_eV": 2.05, "hole_barrier_eV": 1.09, "interface_energy_J_per_m2": 1.9, "rough_electron_barrier_at_the_opposite_face_eV": 1.23, "k_mesh": [4, 4, 1], "largest_force_eV_per_angstrom": 0.111, "relaxation_settled": true, "thickest_mixed_layer_angstrom": 0.0, "contact_atoms": 50, "contact_atoms_over_3.6_angstrom_from_the_semiconductors": 32, "structure_from_the_learned_potential": {"lattice_angstrom": [[-7.689, -2.664, 0.0], [4.614, -7.991, 0.0], [-1.403, 2.85, 35.15]], "species": ["Al", "Al", "Al", "Al", "Al", "Al", "Hf", "Hf", "Al", "Al", "Hf", "Hf", "Al", "Al", "Si", "Si", "Si", "Si", "Si", "Si", "Si", "Si", "Si", "C", "C", "C", "C", "C", "C", "C", "C", "C", "Si", "Si", "Si", "Si", "Si", "Si", "Si", "Si", "Si", "C", "C", "C", "C", "C", "C", "C", "C", "C", "Si", "Si", "Si", "Si", "Si", "Si", "Si", "Si", "Si", "C", "C", "C", "C", "C", "C", "C", "C", "C", "Si", "Si", "Si", "Si", "Si", "Si", "Si", "Si", "Si", "C", "C", "C", "C", "C", "C", "C", "C", "C", "Si", "Si", "Si", "Si", "Si", "Si", "Si", "Si", "Si", "C", "C", "C", "C", "C", "C", "C", "C", "C", "Si", "Si", "Si", "Si", "Si", "Si", "Si", "Si", "Si", "C", "C", "C", "C", "C", "C", "C", "C", "C", "Si", "Si", "Si", "Si", "Si", "Si", "Si", "Si", "Si", "C", "C", "C", "C", "C", "C", "C", "C", "C", "Si", "Si", "Si", "Si", "Si", "Si", "Si", "Si", "Si", "C", "C", "C", "C", "C", "C", "C", "C", "C", "Si", "Si", "Si", "Si", "Si", "Si", "Si", "Si", "Si", "C", "C", "C", "C", "C", "C", "C", "C", "C", "Al", "Si", "Al", "Al", "Al", "Al", "Al", "Al", "Al", "Al", "Al", "Hf", "Hf", "Al", "Al", "Hf", "Hf", "Al", "Al", "Al", "Al", "Al", "Al", "Al", "Al", "Al", "Al", "Hf", "Hf", "Al", "Al", "Hf", "Hf", "Al", "Al", "Al", "Al"], "cartesian_positions_angstrom": [[-3.826, -6.497, -14.766], [0.057, -5.193, -14.754], [-1.294, -7.811, -14.509], [2.578, -6.478, -14.383], [-3.234, -1.388, -14.042], [-7.134, -2.74, -14.025], [-0.663, -2.775, -13.332], [-4.627, -4.232, -13.061], [-1.994, -5.389, -12.881], [1.827, -4.272, -12.722], [-3.222, -8.02, -12.531], [0.415, -6.932, -12.519], [-0.757, -9.554, -12.518], [3.073, -8.184, -12.417], [-1.503, -2.637, -10.546], [-3.066, -5.333, -10.482], [1.5, -2.639, -10.472], [-0.009, -5.263, -10.435], [-4.592, -2.686, -10.394], [-1.49, -8.042, -10.38], [2.987, -5.352, -10.334], [-3.124, -10.573, -10.324], [1.598, -8.01, -10.316], [-3.076, -7.129, -9.85], [-4.614, -4.47, -9.832], [0.02, -7.078, -9.828], [-1.553, -4.417, -9.81], [-3.049, -1.805, -9.789], [-0.001, -1.738, -9.778], [1.504, -4.389, -9.744], [-1.513, -9.792, -9.719], [3.049, -7.075, -9.602], [-1.547, -4.429, -7.909], [-4.614, -4.449, -7.898], [-3.074, -7.115, -7.903], [-3.061, -1.785, -7.884], [0.011, -7.085, -7.892], [-0.001, -1.766, -7.882], [1.52, -4.417, -7.859], [-1.526, -9.775, -7.838], [3.07, -7.094, -7.774], [-1.541, -6.214, -7.293], [-4.606, -6.218, -7.274], [-3.083, -3.559, -7.27], [0.016, -8.868, -7.27], [-6.143, -3.564, -7.253], [-0.017, -3.54, -7.257], [-3.061, -8.87, -7.232], [-1.536, -0.896, -7.232], [1.52, -6.193, -7.231], [-3.069, -8.871, -5.34], [-6.147, -3.557, -5.351], [0.007, -8.873, -5.359], [1.528, -6.206, -5.34], [-4.61, -6.214, -5.36], [-3.078, -3.553, -5.363], [-1.537, -0.894, -5.342], [-1.54, -6.213, -5.37], [-0.006, -3.546, -5.357], [-1.532, -9.767, -4.726], [-4.611, -4.442, -4.725], [-3.077, -1.778, -4.724], [3.074, -7.1, -4.723], [-3.074, -7.097, -4.724], [-1.54, -4.44, -4.73], [0.002, -1.775, -4.719], [-0.006, -7.101, -4.724], [1.537, -4.431, -4.725], [-1.538, -9.767, -2.832], [-4.614, -4.44, -2.832], [-3.076, -1.776, -2.832], [3.076, -7.103, -2.832], [-3.076, -7.103, -2.832], [-1.538, -4.44, -2.832], [0.0, -1.776, -2.832], [0.0, -7.103, -2.832], [1.538, -4.44, -2.832], [-4.614, -2.664, -2.209], [-3.076, -5.327, -2.209], [-1.538, -2.664, -2.209], [0.0, 0.0, -2.209], [-1.538, -7.991, -2.209], [0.0, -5.327, -2.209], [1.538, -2.664, -2.209], [1.538, -7.991, -2.209], [3.076, -5.327, -2.209], [-4.614, -2.664, -0.315], [-3.076, -5.327, -0.315], [-1.538, -2.664, -0.315], [0.0, 0.0, -0.315], [-1.538, -7.991, -0.315], [0.0, -5.327, -0.315], [1.538, -2.664, -0.315], [1.538, -7.991, -0.315], [3.076, -5.327, -0.315], [-1.538, -9.767, 0.315], [-4.614, -4.44, 0.315], [-3.076, -1.776, 0.315], [3.076, -7.103, 0.315], [-3.076, -7.103, 0.315], [-1.538, -4.44, 0.315], [0.0, -1.776, 0.315], [0.0, -7.103, 0.315], [1.538, -4.44, 0.315], [-1.538, -9.767, 2.203], [-4.614, -4.44, 2.203], [-3.076, -1.776, 2.203], [3.076, -7.103, 2.203], [-3.076, -7.103, 2.203], [-1.538, -4.44, 2.203], [0.0, -1.776, 2.203], [0.0, -7.103, 2.203], [1.538, -4.44, 2.203], [-3.076, -8.879, 2.826], [-6.152, -3.552, 2.826], [0.0, -8.879, 2.826], [1.538, -6.215, 2.826], [-4.614, -6.215, 2.826], [-3.076, -3.552, 2.826], [-1.538, -0.888, 2.826], [-1.538, -6.215, 2.826], [0.0, -3.552, 2.826], [-3.076, -8.878, 4.725], [-6.151, -3.555, 4.726], [0.0, -8.879, 4.723], [1.539, -6.214, 4.722], [-4.615, -6.217, 4.724], [-3.077, -3.555, 4.726], [-1.537, -0.889, 4.728], [-1.543, -6.213, 4.725], [0.001, -3.552, 4.728], [-1.538, -9.769, 5.347], [-4.613, -4.446, 5.356], [-3.076, -1.78, 5.351], [3.074, -7.102, 5.353], [-3.082, -7.102, 5.355], [-1.538, -4.439, 5.358], [0.001, -1.779, 5.358], [-0.001, -7.098, 5.344], [1.54, -4.442, 5.357], [-0.005, -7.095, 7.232], [-1.54, -9.772, 7.24], [-3.08, -1.789, 7.245], [3.071, -7.103, 7.25], [-3.084, -7.1, 7.253], [1.546, -4.443, 7.256], [-1.537, -4.434, 7.257], [-4.609, -4.456, 7.256], [0.004, -1.78, 7.258], [-1.54, -7.985, 7.832], [1.522, -8.0, 7.848], [-4.619, -2.684, 7.853], [4.606, -7.989, 7.855], [0.004, -5.32, 7.87], [-6.148, -5.341, 7.882], [-1.536, -2.659, 7.881], [-3.062, -5.328, 7.889], [-4.613, -7.998, 7.896], [-1.563, -7.981, 9.716], [1.508, -8.02, 9.736], [-4.631, -2.7, 9.756], [-3.086, -10.642, 9.761], [0.011, -5.287, 9.774], [-1.529, -2.641, 9.799], [-6.136, -5.352, 9.802], [-3.049, -5.329, 9.817], [3.077, -5.347, 9.832], [-1.538, -9.748, 10.293], [-0.023, -7.077, 10.327], [-3.114, -1.799, 10.369], [0.034, -1.75, 10.366], [3.032, -7.15, 10.382], [-4.597, -4.48, 10.402], [-3.065, -7.11, 10.405], [-1.509, -4.406, 10.432], [1.548, -4.46, 10.455], [-1.34, -9.413, 12.21], [-0.159, -6.912, 12.217], [2.55, -7.576, 12.292], [-3.296, -2.24, 12.316], [0.308, -1.425, 12.31], [-4.642, -4.835, 12.408], [-2.818, -7.096, 12.43], [-1.15, -4.114, 12.434], [1.658, -4.799, 12.506], [-3.288, -9.499, 13.97], [0.498, -8.356, 14.061], [-1.542, -1.61, 14.326], [-5.43, -3.011, 14.326], [0.936, -2.976, 14.442], [-2.873, -4.308, 14.483], [-0.327, -5.618, 14.848], [-4.252, -6.896, 14.888], [-1.618, -8.379, 15.685], [2.248, -7.04, 15.635], [-3.594, -1.983, 16.167], [0.198, -0.518, 16.17], [-1.064, -3.267, 16.493], [-4.937, -4.598, 16.507], [-2.371, -5.907, 16.856], [1.463, -4.608, 16.877], [0.195, -7.334, 17.485], [-3.648, -8.669, 17.505], [-5.667, -2.144, 18.031], [-1.849, -0.814, 18.048], [-3.144, -3.456, 18.446], [0.694, -2.115, 18.455], [-0.597, -4.75, 18.801], [-4.467, -6.104, 18.799], [-1.873, -7.56, 19.35], [1.967, -6.214, 19.311], [0.649, -9.006, 20.001], [-3.097, -10.354, 19.955]]}, "structure_relaxed_in_r2scan": {"lattice_angstrom": [[-7.689, -2.664, 0.0], [4.614, -7.991, 0.0], [-1.351, 2.798, 35.192]], "species": ["Al", "Al", "Al", "Al", "Al", "Al", "Hf", "Hf", "Al", "Al", "Hf", "Hf", "Al", "Al", "Si", "Si", "Si", "Si", "Si", "Si", "Si", "Si", "Si", "C", "C", "C", "C", "C", "C", "C", "C", "C", "Si", "Si", "Si", "Si", "Si", "Si", "Si", "Si", "Si", "C", "C", "C", "C", "C", "C", "C", "C", "C", "Si", "Si", "Si", "Si", "Si", "Si", "Si", "Si", "Si", "C", "C", "C", "C", "C", "C", "C", "C", "C", "Si", "Si", "Si", "Si", "Si", "Si", "Si", "Si", "Si", "C", "C", "C", "C", "C", "C", "C", "C", "C", "Si", "Si", "Si", "Si", "Si", "Si", "Si", "Si", "Si", "C", "C", "C", "C", "C", "C", "C", "C", "C", "Si", "Si", "Si", "Si", "Si", "Si", "Si", "Si", "Si", "C", "C", "C", "C", "C", "C", "C", "C", "C", "Si", "Si", "Si", "Si", "Si", "Si", "Si", "Si", "Si", "C", "C", "C", "C", "C", "C", "C", "C", "C", "Si", "Si", "Si", "Si", "Si", "Si", "Si", "Si", "Si", "C", "C", "C", "C", "C", "C", "C", "C", "C", "Si", "Si", "Si", "Si", "Si", "Si", "Si", "Si", "Si", "C", "C", "C", "C", "C", "C", "C", "C", "C", "Al", "Si", "Al", "Al", "Al", "Al", "Al", "Al", "Al", "Al", "Al", "Hf", "Hf", "Al", "Al", "Hf", "Hf", "Al", "Al", "Al", "Al", "Al", "Al", "Al", "Al", "Al", "Al", "Hf", "Hf", "Al", "Al", "Hf", "Hf", "Al", "Al", "Al", "Al"], "cartesian_positions_angstrom": [[-3.882, -6.487, -14.804], [-0.002, -5.152, -14.797], [-1.313, -7.808, -14.541], [2.53, -6.469, -14.438], [-3.295, -1.326, -14.085], [-7.178, -2.705, -14.066], [-0.781, -2.756, -13.352], [-4.648, -4.214, -13.103], [-2.043, -5.403, -12.921], [1.76, -4.204, -12.786], [-3.259, -8.017, -12.553], [0.393, -6.896, -12.529], [-0.803, -9.54, -12.524], [3.068, -8.145, -12.436], [-1.502, -2.642, -10.565], [-3.066, -5.322, -10.472], [1.527, -2.648, -10.452], [-0.009, -5.258, -10.423], [-4.606, -2.689, -10.414], [-1.491, -8.046, -10.385], [2.981, -5.365, -10.334], [-3.118, -10.577, -10.358], [1.606, -8.013, -10.33], [-3.077, -7.126, -9.86], [-4.606, -4.467, -9.798], [0.021, -7.084, -9.828], [-1.551, -4.422, -9.8], [-3.058, -1.808, -9.794], [0.012, -1.741, -9.793], [1.51, -4.398, -9.729], [-1.517, -9.79, -9.709], [3.055, -7.082, -9.604], [-1.542, -4.433, -7.907], [-4.607, -4.45, -7.884], [-3.072, -7.12, -7.899], [-3.058, -1.791, -7.895], [0.013, -7.096, -7.887], [0.008, -1.769, -7.894], [1.527, -4.424, -7.852], [-1.522, -9.779, -7.839], [3.073, -7.1, -7.78], [-1.537, -6.219, -7.287], [-4.602, -6.223, -7.264], [-3.076, -3.56, -7.261], [0.021, -8.874, -7.263], [-6.14, -3.565, -7.244], [-0.011, -3.543, -7.255], [-3.059, -8.875, -7.229], [-1.532, -0.901, -7.236], [1.524, -6.2, -7.227], [-3.066, -8.874, -5.34], [-6.147, -3.559, -5.349], [0.011, -8.877, -5.357], [1.53, -6.21, -5.34], [-4.606, -6.218, -5.355], [-3.075, -3.555, -5.36], [-1.534, -0.898, -5.346], [-1.537, -6.218, -5.366], [-0.005, -3.548, -5.357], [-1.53, -9.769, -4.726], [-4.609, -4.444, -4.726], [-3.074, -1.78, -4.724], [3.077, -7.103, -4.726], [-3.071, -7.1, -4.723], [-1.537, -4.443, -4.731], [0.004, -1.777, -4.718], [-0.003, -7.104, -4.724], [1.538, -4.434, -4.726], [-1.538, -9.767, -2.832], [-4.614, -4.44, -2.832], [-3.076, -1.776, -2.832], [3.076, -7.103, -2.832], [-3.076, -7.103, -2.832], [-1.538, -4.44, -2.832], [0.0, -1.776, -2.832], [0.0, -7.103, -2.832], [1.538, -4.44, -2.832], [-4.614, -2.664, -2.209], [-3.076, -5.327, -2.209], [-1.538, -2.664, -2.209], [0.0, 0.0, -2.209], [-1.538, -7.991, -2.209], [0.0, -5.327, -2.209], [1.538, -2.664, -2.209], [1.538, -7.991, -2.209], [3.076, -5.327, -2.209], [-4.614, -2.664, -0.315], [-3.076, -5.327, -0.315], [-1.538, -2.664, -0.315], [0.0, 0.0, -0.315], [-1.538, -7.991, -0.315], [0.0, -5.327, -0.315], [1.538, -2.664, -0.315], [1.538, -7.991, -0.315], [3.076, -5.327, -0.315], [-1.538, -9.767, 0.315], [-4.614, -4.44, 0.315], [-3.076, -1.776, 0.315], [3.076, -7.103, 0.315], [-3.076, -7.103, 0.315], [-1.538, -4.44, 0.315], [0.0, -1.776, 0.315], [0.0, -7.103, 0.315], [1.538, -4.44, 0.315], [-1.538, -9.767, 2.203], [-4.614, -4.44, 2.203], [-3.076, -1.776, 2.203], [3.076, -7.103, 2.203], [-3.076, -7.103, 2.203], [-1.538, -4.44, 2.203], [0.0, -1.776, 2.203], [0.0, -7.103, 2.203], [1.538, -4.44, 2.203], [-3.076, -8.879, 2.826], [-6.152, -3.552, 2.826], [0.0, -8.879, 2.826], [1.538, -6.215, 2.826], [-4.614, -6.215, 2.826], [-3.076, -3.552, 2.826], [-1.538, -0.888, 2.826], [-1.538, -6.215, 2.826], [0.0, -3.552, 2.826], [-3.077, -8.877, 4.724], [-6.15, -3.553, 4.725], [0.0, -8.877, 4.723], [1.539, -6.212, 4.721], [-4.615, -6.215, 4.722], [-3.076, -3.552, 4.724], [-1.536, -0.887, 4.726], [-1.541, -6.212, 4.724], [0.001, -3.551, 4.726], [-1.538, -9.766, 5.346], [-4.612, -4.444, 5.354], [-3.075, -1.776, 5.35], [3.074, -7.1, 5.352], [-3.081, -7.1, 5.354], [-1.538, -4.436, 5.356], [0.003, -1.776, 5.356], [0.0, -7.096, 5.344], [1.54, -4.44, 5.355], [-0.006, -7.089, 7.23], [-1.54, -9.768, 7.235], [-3.079, -1.782, 7.241], [3.071, -7.098, 7.246], [-3.08, -7.094, 7.249], [1.545, -4.438, 7.252], [-1.536, -4.429, 7.251], [-4.608, -4.451, 7.25], [0.005, -1.775, 7.252], [-1.537, -7.98, 7.831], [1.52, -7.992, 7.846], [-4.618, -2.679, 7.846], [4.607, -7.985, 7.851], [0.004, -5.313, 7.868], [-6.146, -5.336, 7.881], [-1.535, -2.653, 7.876], [-3.06, -5.322, 7.885], [-4.613, -7.992, 7.892], [-1.56, -7.973, 9.71], [1.51, -8.001, 9.73], [-4.63, -2.69, 9.739], [-3.086, -10.639, 9.749], [0.005, -5.28, 9.768], [-1.53, -2.634, 9.787], [-6.137, -5.342, 9.795], [-3.052, -5.324, 9.804], [3.074, -5.342, 9.819], [-1.537, -9.743, 10.284], [-0.027, -7.063, 10.339], [-3.115, -1.785, 10.356], [0.034, -1.748, 10.374], [3.037, -7.143, 10.385], [-4.595, -4.47, 10.4], [-3.064, -7.105, 10.397], [-1.517, -4.396, 10.434], [1.542, -4.449, 10.459], [-1.309, -9.447, 12.184], [-0.151, -6.922, 12.226], [2.525, -7.582, 12.28], [-3.27, -2.223, 12.284], [0.256, -1.367, 12.302], [-4.68, -4.82, 12.372], [-2.862, -7.138, 12.4], [-1.126, -4.13, 12.406], [1.68, -4.814, 12.483], [-3.28, -9.522, 13.96], [0.504, -8.381, 14.042], [-1.564, -1.639, 14.326], [-5.41, -3.018, 14.31], [0.922, -2.964, 14.443], [-2.88, -4.309, 14.481], [-0.325, -5.6, 14.759], [-4.262, -6.908, 14.821], [-1.604, -8.417, 15.686], [2.256, -7.075, 15.625], [-3.599, -1.989, 16.179], [0.191, -0.522, 16.152], [-1.052, -3.294, 16.488], [-4.938, -4.614, 16.502], [-2.365, -5.923, 16.826], [1.464, -4.619, 16.857], [0.2, -7.344, 17.489], [-3.654, -8.687, 17.506], [-5.688, -2.164, 18.026], [-1.853, -0.825, 18.034], [-3.146, -3.479, 18.441], [0.699, -2.142, 18.432], [-0.596, -4.772, 18.797], [-4.453, -6.124, 18.8], [-1.87, -7.556, 19.322], [1.973, -6.242, 19.307], [0.637, -9.03, 19.986], [-3.11, -10.397, 19.986]]}}], "notes_on_the_results": {"notes": ["the chemical potentials given are in the middle of the range that the two crystals allow; the search could add or remove atoms at those, as if from a reservoir, and the interface energy includes what that gained; had the two crystals been their only source, with pure elements left over, the same cells would give about 1.9 J/m², or less if those elements reacted in turn"]}, "run_times": ["structure search with the learned potential PET-MAD, 2 runs (213 to 240 atoms): 1,379 to 1,567 s each on 16 vCPUs (AMD EPYC).", "r²SCAN relaxation in our DFT code, 2 runs (213 to 240 atoms): 155 to 230 s each on 16 vCPUs (AMD EPYC).", "r²SCAN single point in our DFT code (240 atoms): 904 s on 16 vCPUs (AMD EPYC).", "r²SCAN single point in our DFT code (213 atoms): 184 s on 16 vCPUs (AMD EPYC)."]}